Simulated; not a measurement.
{"title": "On CoCl₂(10-14), one Co atom takes 1 DME", "sort": "ligand addition", "process": "A model of a step in thermal atomic layer etching. Materials and reagents are varied systematically, so this pair needn't be a known or workable etch.", "surface": "CoCl₂(10-14). The reacting atom is one of the top Co atoms, chosen for its low coordination. It starts with 5 Cl as neighbours, of which no Cl is terminal.", "notation": "Each energy is that of its equation's right side less the left, so it's negative where energy is released. What isn't in square brackets is a gas. DME is 1,2-dimethoxyethane.", "series": [{"series": "On chlorides, heavier halides and chlorinated surfaces, a metal atom takes 1 DME", "what_changes": "the surface", "here": "CoCl₂(10-14)"}, {"series": "On the (10-14) face of a dichloride of the CdCl₂ type, a metal atom takes 1 DME", "what_changes": "the compound", "here": "CoCl₂"}, {"series": "On CoCl₂(10-14), one Co atom takes 1 of a neutral base", "what_changes": "the ligand", "here": "DME"}], "method": {"slab": "The slab was cut from the crystal, at r²SCAN+rVV10's lattice, as a stoichiometric and nonpolar one whose ending the learned potential PET-MAD chose. Both its sides were relaxed in r²SCAN+rVV10 before its lowest atoms were held. Its ions start in high spin, all parallel. The searches for lower electronic states keep that order, and no Hubbard U is used. For this record DFT relaxed all but the 18 held atoms of the slab's 72 (Co₂₄Cl₄₈), in a periodic cell of 12.70 by 12.70 Å at 67° (1.49 nm²) that is 27.5 Å high.", "dft": "Plane-wave PAW DFT in our DFT code, with a cutoff of 570 eV (around which the plane waves fade out), the Γ point alone, Gaussian smearing of 0.02 eV and a dipole correction. Each gas is one molecule in a box, at the same cutoff. Structures were converged on r²SCAN+rVV10's own forces, to 0.03 eV/Å unless a doubt says otherwise, by our optimiser, in which a learned potential only chooses the next point. Each energy is then a single point with a search for lower electronic states, magnetic ones included. The values in HSE06-D3(BJ), rev-vdW-DF2, RPBE and ωB97M-V are such single points on r²SCAN+rVV10's structures, and not those methods' own minima or saddles. RPBE has no dispersion term, so can put a state that dispersion binds, as it does a large adsorbed molecule, far too high.", "search": "Each changed surface was searched with the potential PET-MAD-S 1.6, learned from r²SCAN without spin, with D3(BJ) added, in 144 to 480 relaxations from random starts, short hot dynamics, ligands placed anew and hops of anions. That potential was shown Mg in place of Co, and Zn for the reacting atom. The lowest forms were then annealed and ranked again by a second learned potential, for further starts. Only forms in which every ligand is whole and bonded to the reacting atom, and no other metal atom has moved by over 1.6 Å, were counted. Those counts include a deeper search, from new starts and with more moves of anions, for the surface without its Co atom and 2 Cl. The vacancy was also searched without the limit on moves, which gained 0.1 eV at most. Molecules' shapes and spins were searched with the learned potential OrbMol-v2. DFT relaxed the lowest one or few of each, and its own lowest is given. A lower form may exist.", "crystal": "The bulk crystal is CoCl₂ in the space group R-3m, relaxed in r²SCAN+rVV10, with a 7×7×7 mesh of k-points. It starts as a ferromagnet, and its largest moment in μB ends at 2.7 in HSE06-D3(BJ), 2.5 in RPBE, 2.5 in rev-vdW-DF2, 2.6 in r²SCAN+rVV10 and 2.7 in ωB97M-V."}, "known_errors": ["This sort of step hasn't been checked against measurements on surfaces.", "A search with twice the effort and another seed led DFT to a form of one of the changed surfaces over 0.1 eV lower in 11 of 46 repeated cases (by up to 1.33 eV). Those repeats were made without any deeper search. On halides, slabs with 1.5 to 2.1 times the atoms changed 12 cases' energies by 0.076 eV on average (2.1% of their mean size), and by at most 0.22. VASP, on the same structures and where it found the same total moments, changed 26 cases' energies by 0.035 eV on average (1.3% of their mean size), and by at most 0.18. A finer k-mesh changed 24 cases' energies by 0.007 eV on average (0.2% of their mean size), and by at most 0.08.", "With two or more ligands on the atom, one search alone can miss a far lower form. ", "Molecules and crystals passed our check of the changes between like cases, against measured or tabulated enthalpies, which include the vibrations that these energies lack. r²SCAN+rVV10's mean errors, with their shares of the enthalpies' mean size, were 0.17 eV (5%) for 19 sublimations of halides, 0.10 eV (9%) for 13 gaseous dimers and adducts, 0.31 eV (33%) for 9 gas reactions that each exchange two to four F for Cl (half of it from InF₃ alone) and 0.33 eV (35%) for 4 reactions that form gaseous acetylacetonates. In the first two groups its values mostly lie above the enthalpies. On r²SCAN+rVV10's structures the four shares were 4, 8, 50 and 52% in HSE06-D3(BJ); 11, 10, 39 and 46% in rev-vdW-DF2; 43, 42, 41 and 53% in RPBE; 4, 5, 35 and 24% in ωB97M-V.", "Energies are electronic ones, extrapolated to no smearing, with no zero-point, thermal or entropy terms and no spin–orbit coupling. They hold for this slab and coverage, and the slab's size wasn't varied for this case.", "These are differences between minima. No barrier was calculated, nor any decomposition of the ligands, and each gas is the one written molecule, though some would condense or form larger ones."], "values": [{"quantity": "energy to take up the last ligand", "definition": "[the starting surface] + DME → [the surface with 1 DME on its Co atom]", "eV": {"r²SCAN+rVV10": -1.08, "HSE06-D3(BJ)": -0.95, "rev-vdW-DF2": -0.83, "RPBE": 0.27, "ωB97M-V": -1.21}, "agreement": "The 4 methods with dispersion agree on the sign, and span 0.38 eV, or 35% of r²SCAN+rVV10's value. RPBE, without dispersion, has the opposite sign to r²SCAN+rVV10."}, {"quantity": "energy for the atom to leave with its ligands", "definition": "[the surface with 1 DME on its Co atom] → [the surface without its Co atom and 2 Cl] + CoCl₂(DME)", "eV": {"r²SCAN+rVV10": 2.41, "HSE06-D3(BJ)": 2.56, "rev-vdW-DF2": 1.74, "RPBE": -0.05, "ωB97M-V": 2.81}, "agreement": "The 4 methods with dispersion agree on the sign, and span 1.07 eV, or 44% of r²SCAN+rVV10's value. RPBE, without dispersion, has the opposite sign to r²SCAN+rVV10."}, {"quantity": "energy for the atom to leave as its plain halide", "definition": "[the starting surface] → [the surface without its Co atom and 2 Cl] + CoCl₂", "eV": {"r²SCAN+rVV10": 2.85, "HSE06-D3(BJ)": 3.03, "rev-vdW-DF2": 2.12, "RPBE": 0.88, "ωB97M-V": 3.11}, "agreement": "The 4 methods with dispersion agree on the sign, and span 0.99 eV, or 35% of r²SCAN+rVV10's value. RPBE, without dispersion, has the same sign as r²SCAN+rVV10."}, {"quantity": "energy of the whole removal from this site", "definition": "[the starting surface] + DME → [the surface without its Co atom and 2 Cl] + CoCl₂(DME)", "eV": {"r²SCAN+rVV10": 1.33, "HSE06-D3(BJ)": 1.61, "rev-vdW-DF2": 0.91, "RPBE": 0.22, "ωB97M-V": 1.6}, "agreement": "The 4 methods with dispersion agree on the sign, and span 0.70 eV, or 53% of r²SCAN+rVV10's value. RPBE, without dispersion, has the same sign as r²SCAN+rVV10."}, {"quantity": "energy of the whole removal from the bulk crystal", "definition": "[one Co atom's share of the bulk crystal] + DME → CoCl₂(DME)", "eV": {"r²SCAN+rVV10": 0.78, "HSE06-D3(BJ)": 0.94, "rev-vdW-DF2": 0.68, "RPBE": 0.11, "ωB97M-V": 0.87}, "agreement": "The 4 methods with dispersion agree on the sign, and span 0.26 eV, or 33% of r²SCAN+rVV10's value. RPBE, without dispersion, has the same sign as r²SCAN+rVV10."}], "notes": ["HSE06-D3(BJ)'s values are less sure, since the program warned of the starting surface, the surface with 1 DME on its Co atom and the surface without its Co atom and 2 Cl (dispersion reference change).", "D3's coefficients for Co switch near these structures, by a step of about 0.05 eV for each such atom, so HSE06-D3(BJ)'s values, and any that build on them, are less sure."], "states": {"about": "All of these are r²SCAN+rVV10's, unless a key names another method. An atom's number is its place in the cell, and a bonded neighbour is any atom within about 1.3 times the sum of the covalent radii. Atoms' moments are Hirshfeld's. A slab's gap and edges are those of the whole thin slab at its k-points, surface states and underside included, so they aren't the material's own. Where a molecule has no bound empty level, its LUMO is a state of its box. The dipole is the whole cell's, and is positive where its positive end is on top. Numbers differ from state to state. Positions are those of the reacting atom, its ligands and their bonded neighbours, or of the atoms around a vacancy, with the vacuum along +z.", "each": [{"state": "the starting surface", "formula": "Co₂₄Cl₄₈", "bonded_neighbours_Å": {"Co15": "Cl63 2.32, Cl62 2.32, Cl44 2.35, Cl60 2.49, Cl45 2.49"}, "bonds_that_tie_it_to_the_surface_Å": {"Co15": [2.32, 2.32, 2.35, 2.49, 2.49]}, "bader_charges_e": {"Co15": 1.21}, "moments_muB": {"cell": 72.0, "Co15": 2.64, "sizes on the other Co": "2.62 to 2.64"}, "gap_eV": {"r²SCAN+rVV10": 1.56, "HSE06-D3(BJ)": 3.9}, "band_edges_from_the_vacuum_eV": {"r²SCAN+rVV10": {"highest_filled": -6.66, "lowest_empty": -5.1}, "HSE06-D3(BJ)": {"highest_filled": -7.62, "lowest_empty": -3.72}}, "dipole_e_Å": 0.01, "positions_Å": "Co15 14.56 9.95 13.64; Cl44 14.70 9.74 11.30; Cl45 14.06 7.51 13.74; Cl60 17.00 9.46 13.74; Cl62 15.25 12.11 14.14; Cl63 12.31 10.15 14.15"}, {"state": "the surface with 1 DME on its Co atom", "formula": "Co₂₄C₄H₁₀O₂Cl₄₈", "other_starts_relaxed_by_dft_lie_higher_by_eV": [0.02, 0.1], "bonded_neighbours_Å": {"Co15": "O77 2.17, Cl63 2.37, Cl62 2.37, Cl44 2.42, Cl45 2.49, Cl60 2.52"}, "bonds_that_tie_it_to_the_surface_Å": {"Co15": [2.37, 2.37, 2.42, 2.49, 2.52]}, "ligands'_bonds_to_metal_atoms_Å": ["DME: O73–Co17 2.36, O77–Co15 2.17"], "rise_from_its_starting_place_Å": 0.18, "bader_charges_e": {"Co15": 1.26, "O73": -1.12, "O77": -1.14, "sum over the ligands": 0.05}, "moments_muB": {"cell": 72.0, "Co15": 2.64, "sizes on the other Co": "2.62 to 2.64"}, "gap_eV": {"r²SCAN+rVV10": 1.46, "HSE06-D3(BJ)": 3.88}, "band_edges_from_the_vacuum_eV": {"r²SCAN+rVV10": {"highest_filled": -5.33, "lowest_empty": -3.86}, "HSE06-D3(BJ)": {"highest_filled": -6.36, "lowest_empty": -2.48}}, "dipole_e_Å": 1.04, "positions_Å": "Co15 14.59 9.84 13.82; Cl44 14.74 9.72 11.41; Cl45 14.09 7.40 13.74; Cl60 17.09 9.46 13.75; Cl62 15.27 12.08 14.18; Cl63 12.25 10.20 13.80; O73 11.96 7.93 16.22; C74 11.13 6.95 16.86; C75 12.52 8.77 17.24; C76 13.43 9.87 16.75; O77 14.53 9.44 15.96; C78 15.36 8.46 16.59; H79 10.29 7.44 17.36; H80 11.72 6.38 17.59; H81 10.76 6.28 16.10; H82 11.70 9.26 17.78; H83 13.04 8.12 17.95; H84 12.89 10.59 16.15; H85 13.81 10.37 17.65; H86 16.25 8.34 15.98; H87 15.64 8.82 17.59; H88 14.85 7.50 16.66"}, {"state": "DME", "formula": "C₄H₁₀O₂", "bader_charges_e": {"O5": -1.12}}, {"state": "the surface without its Co atom and 2 Cl", "formula": "Co₂₃Cl₄₆", "other_starts_relaxed_by_dft_lie_higher_by_eV": [0.93], "bonded_neighbours_Å": {"Cl43": "Co7 2.34, Co23 2.34", "Cl59": "Co10 2.22, Co23 2.44", "Cl60": "Co16 2.22, Co7 2.44", "Co23": "Cl43 2.34, Cl53 2.43, Cl59 2.44, Cl56 2.50, Cl50 2.50, Cl48 2.52", "Co7": "Cl43 2.34, Cl53 2.43, Cl60 2.44, Cl45 2.50, Cl32 2.51, Cl30 2.52", "Co10": "Cl59 2.22, Cl58 2.27, Cl57 2.29, Cl56 2.29", "Co16": "Cl60 2.22, Cl61 2.27, Cl47 2.29, Cl45 2.29"}, "moments_muB": {"cell": 69.0, "sizes on the other Co": "2.60 to 2.64"}, "gap_eV": {"r²SCAN+rVV10": 1.39, "HSE06-D3(BJ)": 3.7}, "dipole_e_Å": 0.09, "positions_Å": "Co7 14.15 7.48 11.44; Co10 18.08 11.65 13.58; Co16 11.62 7.37 13.58; Co23 16.99 9.37 11.44; Cl43 14.69 9.75 11.33; Cl59 17.01 9.72 13.85; Cl60 13.81 7.60 13.85"}, {"state": "CoCl₂(DME)", "formula": "CoC₄H₁₀O₂Cl₂", "other_starts_relaxed_by_dft_lie_higher_by_eV": [0.08], "bonded_neighbours_Å": {"Co1": "O8 2.08, O4 2.08, Cl2 2.16, Cl3 2.16"}, "bader_charges_e": {"Co1": 1.21, "Cl2": -0.67, "Cl3": -0.67, "O4": -1.12, "O8": -1.12}, "moments_muB": {"molecule": 3.0, "Co1": 2.6, "Cl2": 0.14, "Cl3": 0.14}, "homo_lumo_gap_eV": {"r²SCAN+rVV10": 1.68, "HSE06-D3(BJ)": 4.25}, "positions_Å": "Co1 9.89 8.01 7.95; Cl2 11.55 8.17 6.57; Cl3 9.51 6.75 9.67; O4 9.38 9.99 8.34; C5 10.43 10.97 8.40; C6 8.32 10.35 7.44; C7 7.35 9.21 7.42; O8 8.06 8.06 6.95; C9 7.27 6.87 6.95; H10 11.15 10.60 9.12; H11 10.91 11.06 7.42; H12 10.01 11.92 8.73; H13 8.74 10.52 6.44; H14 7.84 11.27 7.79; H15 6.96 9.01 8.43; H16 6.52 9.42 6.75; H17 6.96 6.61 7.96; H18 7.90 6.08 6.55; H19 6.40 7.02 6.30"}, {"state": "CoCl₂", "formula": "CoCl₂", "bonded_neighbours_Å": {"Co1": "Cl2 2.06, Cl3 2.06"}, "bader_charges_e": {"Co1": 1.06, "Cl3": -0.53}, "moments_muB": {"molecule": 3.0, "Co1": 2.58, "Cl2": 0.21, "Cl3": 0.21}}]}, "run_times": ["r²SCAN+rVV10 relaxation in our DFT code, with the learned potential PET-MAD choosing the steps, 8 runs (69 to 88 atoms): 333 to 2,860 s each on 16 vCPUs (AMD EPYC, Intel Xeon).", "r²SCAN+rVV10 single point in our DFT code, with a search for lower electronic states, 8 runs (69 to 88 atoms): 234 to 1,165 s each on 16 vCPUs (AMD EPYC, Intel Xeon).", "search for low forms with the learned potential PET-MAD and D3(BJ), 5 runs (69 to 88 atoms): 965 to 1,533 s each on 16 vCPUs (AMD EPYC).", "search for low forms with the learned potential PET-MAD and D3(BJ) (72 atoms): 906 s on 32 vCPUs (Intel Xeon).", "rev-vdW-DF2 single point in our DFT code, with a search for lower electronic states, 4 runs (69 to 88 atoms): 100 to 543 s each on 16 vCPUs (AMD EPYC, Intel Xeon).", "RPBE single point in our DFT code, with a search for lower electronic states, 4 runs (69 to 88 atoms): 73 to 496 s each on 16 vCPUs (AMD EPYC, Intel Xeon Platinum 8488C).", "HSE06-D3(BJ) single point in our DFT code, with a search for lower electronic states, 2 runs (69 to 72 atoms): 38 to 58 s each on one H100.", "ωB97M-V single point in our DFT code, with a search for lower electronic states, 3 runs (69 to 72 atoms): 124 to 126 s each on one H200.", "anneals by molecular dynamics, and relaxations with a learned potential, and not DFT, 3 runs (69 to 88 atoms): 107 to 131 s each on one shared H100.", "HSE06-D3(BJ) single point in our DFT code, with a search for lower electronic states (88 atoms): 1,872 s on 16 vCPUs (Intel Xeon).", "a run of our DFT code that needed more memory (88 atoms): 2,356 s on 16 vCPUs (Intel Xeon).", "ωB97M-V single point in our DFT code, with a search for lower electronic states (88 atoms): 159 s on one H100.", "search for a molecule's low forms with the learned potential OrbMol-v2, 3 runs (3 to 19 atoms): 11 to 70 s each on 8 vCPUs (AMD EPYC, Intel Xeon).", "r²SCAN+rVV10 relaxation of a molecule in our DFT code, with the learned potential OrbMol-v2 choosing the steps, 4 runs (3 to 19 atoms): 22 to 248 s each on 16 vCPUs (AMD EPYC, Intel Xeon).", "r²SCAN+rVV10 single point of a molecule in our DFT code, with a search for lower electronic states, 2 runs (3 to 16 atoms): 47 to 79 s each on 8 vCPUs (AMD EPYC).", "rev-vdW-DF2 single point of a molecule in our DFT code, with a search for lower electronic states, 2 runs (3 to 16 atoms): 30 to 40 s each on 8 vCPUs (AMD EPYC).", "RPBE single point of a molecule in our DFT code, with a search for lower electronic states, 2 runs (3 to 16 atoms): 15 to 25 s each on 8 vCPUs (AMD EPYC).", "HSE06-D3(BJ) single point of a molecule in our DFT code, with a search for lower electronic states, 2 runs (3 to 16 atoms): 13 to 17 s each on one H200.", "ωB97M-V single point of a molecule in our DFT code, with a search for lower electronic states, 2 runs (3 to 16 atoms): 20 to 27 s each on one H200.", "r²SCAN+rVV10 single point of a molecule in our DFT code, with a search for lower electronic states, 2 runs (19 atoms): 88 to 213 s each on 16 vCPUs (AMD EPYC 9R45, Intel Xeon).", "rev-vdW-DF2 single point of a molecule in our DFT code, with a search for lower electronic states (19 atoms): 53 s on 16 vCPUs (AMD EPYC).", "RPBE single point of a molecule in our DFT code, with a search for lower electronic states (19 atoms): 45 s on 16 vCPUs (Intel Xeon).", "HSE06-D3(BJ) single point of a molecule in our DFT code, with a search for lower electronic states (19 atoms): 216 s on 16 vCPUs (Intel Xeon).", "ωB97M-V single point of a molecule in our DFT code, with a search for lower electronic states (19 atoms): 361 s on 16 vCPUs (AMD EPYC 9R45).", "HSE06-D3(BJ) single point in our DFT code, with a search for lower electronic states (69 atoms): 52 s on one H200.", "r²SCAN+rVV10 single point of the bulk crystal in our DFT code, with a search for lower electronic states (3 atoms): 8 s on 16 vCPUs (AMD EPYC).", "rev-vdW-DF2 single point of the bulk crystal in our DFT code, with a search for lower electronic states (3 atoms): 6 s on 16 vCPUs (AMD EPYC).", "RPBE single point of the bulk crystal in our DFT code, with a search for lower electronic states (3 atoms): 6 s on 16 vCPUs (AMD EPYC).", "HSE06-D3(BJ) single point of the bulk crystal in our DFT code, with a search for lower electronic states (3 atoms): 100 s on 16 vCPUs (AMD EPYC).", "ωB97M-V single point of the bulk crystal in our DFT code, with a search for lower electronic states (3 atoms): 30 s on one H200."]}